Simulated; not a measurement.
{"formula": "Cu2O", "space_group": "Pn-3m", "property": "point defect", "of": {"defect": "N on O's site"}, "method": {"name": "HSE06 supercell at one k-point, with the atoms relaxed from where r²SCAN left them after a search in PBEsol, and corrected for its size, with r²SCAN's changes of energy in a larger supercell of 120 atoms", "program": "VASP 6.6.1, with our DFT code for the band gap and the permittivities, and pydefect 0.10.1 for the correction", "known_error": "Only two deep acceptors' levels were checked, which were 0.06 and 0.13 eV deeper than measured; those tests had no larger supercell and no relaxation in the hybrid."}, "notes": ["Charges from +1 to −1 were calculated, in a supercell of 54 atoms whose images lie 9.5 Å apart. There, at one mean-value k-point, away from Γ, VASP relaxed eight defect structures with PBEsol, and then, with r²SCAN, the best at each charge that the defect held. A relaxation stops, often at its first step in the second functional, once it is predicted to gain under 4 meV more in the first or 8 meV in the second, and that gain is counted. One that runs out of steps may have up to 50 meV left. The size correction (after Kumagai and Oba) uses a static permittivity of 9.2.", "Only the nearest neighbours are listed, so longer bonds may be left out.", "The remaining notes are on the crystal's structure and ground state.", "r²SCAN binds monovalent Cu in oxides too weakly against divalent Cu and the metal, by about 0.1 eV for each Cu atom in our test against measurement. So it makes Cu₂O unstable against CuO and Cu, though the real one is stable.", "r²SCAN puts Cu's and Ag's filled d levels too high, so such a compound's gap is typically 0.8 to 1.5 eV too narrow, and can close."], "caution": "Some of these results are doubtful; see the notes after them.", "values": {"host_band_gap_eV": 2.03, "stable_charges": [0, -1], "transition_levels": [{"charges": "0/-1", "above_valence_band_eV": null, "below_conduction_band_eV": null}]}, "structure": {"origin_choice": 2, "cell": {"a": 4.246}, "sites": [["Cu", "4b", 0, 0, 0], ["O", "2a", 0.25, 0.25, 0.25]], "relaxed_in": "r²SCAN", "starting_structure": "a measured one from the Crystallography Open Database"}, "ground_state": {"method": "r²SCAN", "program": "our DFT code", "energy_above_hull_meV_per_atom": 27, "magnetic_order": "none"}, "notes_on_the_results": {"notes": ["VASP then relaxed the perfect cell and three of the defect's structures in HSE06, on the same lattice. The perfect cell's atoms moved by up to 0.01 Å, which gained 0.01 eV, and the defect's structures were given the same moves beforehand. The valence-band top is the perfect cell's highest level, moved by r²SCAN's step from its k-point to the true top, and the gap of 2.0 eV is HSE06's by our DFT code.", "A carrier that is widely spread in r²SCAN isn't shown to be localised in the hybrid. In so small a cell its exchange with itself and the size correction then make its level too deep, so that isn't settled. In our tests such acceptors came out 0.15 to 0.35 eV deeper than measured.", "With r²SCAN, VASP also relaxed the states that are stable or nearly so in a larger supercell, of 120 atoms whose images lie 12.7 Å apart, and corrected them likewise. That changed their energies by −0.01 eV at +1, +0.04 eV at 0 and 0.00 eV at −1. HSE06 wasn't run in that cell, and its energies at those charges are given the same changes.", "As the Fermi level rises through the gap, the defect's charge goes from 0 to −1. (0/−1) isn't settled, and came out 0.63 eV above the valence-band top and 1.40 eV below the conduction-band bottom. No positive state was found to be stable in the gap (though the crossing (+1/0) lies only 0.02 eV inside the valence band).", "Counting from the valence-band top, the study from r²SCAN's energies, in the same gap, has (0/−1) at 0.25 eV.", "At a charge of −1, it has 4 Cu at 1.81 Å, where O had 4 Cu at 1.84 Å. At a charge of 0, with one unpaired electron and 63% of the atoms' spin on five Cu and one N, it has 4 Cu at 1.80 Å, where O had 4 Cu at 1.84 Å.", "The defect's own relaxation in HSE06 gained 0.02 eV at +1, 0.01 eV at 0 and 0.01 eV at −1.", "The following capture's numbers are only for information, and aren't settled, since its level isn't. At a charge of 0 the defect can capture an electron from the conduction-band bottom, which frees 1.40 eV. The atoms then move, by 1.2 amu^½ Å in mass-weighted distance, and give 0.05 eV to phonons, so the emission peaks at 1.35 eV. Of that relaxation, 0.02 eV is the correction for the cell's size, mostly for the ions' polarisation beyond it. The motion and its forces are only those within the cell. They relax too little within the cell for the phonons' energy to be told from noise, but by a classical estimate the band is 0.11 eV wide at half its height at 300 K. As it came, that energy is 42 meV, for a Huang–Rhys factor of 1.1, which is only for information. The two states' parabolas cross 9.9 eV up, which is the classical barrier to capture without light. Any error in HSE06's gap passes into these energies."]}, "run_times": {"this_property": ["Our DFT code, r²SCAN single point (6 atoms, 108 k-points): 4 s on 4 vCPUs (AMD EPYC).", "Our DFT code, HSE06 single point (6 atoms, 256 k-points): 11 s on 16 vCPUs (AMD EPYC).", "Our DFT code, r²SCAN single point with band energies (6 atoms, 256 k-points, bands at 4 k-points): 6 s on 4 vCPUs (AMD EPYC).", "Our DFT code, r²SCAN DFPT Γ-point phonons, permittivity and Born charges with their ground state (6 atoms, 500 k-points, 500-point k-mesh for the density and further k-points of its own for the field's response): 13 s on 16 vCPUs (AMD EPYC).", "pydefect, finite-size charge corrections, 14 runs: 2 s each on 4 vCPUs, summing to 28 s.", "Its runs, timed or not, include those on the perfect crystal, and the semilocal search for the defect's structures."]}}